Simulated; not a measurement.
{"formula": "CdBeSe2", "space_group": "I-42d", "property": "phonon spectrum", "method": {"name": "harmonic phonons by finite displacements in r²SCAN", "program": "The DFT code for the forces and phonopy 4.13 for the interpolation, with our own scripts for the force constants and sums", "known_error": "In our tests of r²SCAN on insulators without moments, the highest optical frequency at Γ, without any longitudinal shift, was typically 1.3% from the measured one (91 crystals) and the entropy at 298 K 1.2% (62), with nine in ten within about 6 and 4%, but one soft polar mode was 30% too low."}, "notes": ["The force constants are from frozen waves at 4 distinct wavevectors, on a superlattice that is at least 11 Å across.", "The LO–TO splitting is from Born charges and ε∞ found by perturbation theory with r²SCAN.", "The optical frequencies at Γ are without the shift of the longitudinal modes.", "The sums over the modes are given whether or not the crystal survives to each temperature, and leave out anharmonicity and thermal expansion.", "An instability between the calculated wavevectors could be missed, as could a weak one to a uniform strain.", "The Debye temperature is that of a Debye spectrum with the same mean frequency, and can lie far from the usual one, which rests on the sound waves.", "The dispersion's lines are in the reciprocal axes of the conventional cell, and run from Γ up to the wave that doubles the primitive cell. A point with * is interpolated, which is least sure for the lowest branches, and can make a real mode imaginary. At ζ = 0 the longitudinal modes have their shift for that direction.", "Wavevectors q are in the reciprocal axes of the conventional cell.", "The remaining notes are on the crystal's structure and ground state.", "The gap in r²SCAN is typically 20 to 30% too narrow, by our tests."], "values": {"has_imaginary_modes": false, "highest_frequency_cm-1": 503, "optical_frequencies_at_gamma_cm-1": [61, 61, 79, 90, 126, 126, 176, 180, 182, 182, 188, 188, 190, 199, 201, 418, 418, 435, 470, 470, 488], "highest_longitudinal_frequency_at_gamma_cm-1": 503, "frequencies_at_zone_boundary_cm-1": {"q = (0, 0, 1)": [47, 47, 63, 63, 67, 67, 118, 118, 139, 139, 182, 182, 183, 183, 186, 186, 199, 199, 409, 409, 483, 483, 497, 497], "q = (1/2, 1/2, 0)": [48, 48, 55, 55, 68, 68, 114, 114, 152, 152, 177, 177, 182, 182, 188, 188, 204, 204, 434, 434, 459, 459, 490, 490], "q = (1/2, 0, 1/2)": [50, 54, 61, 73, 76, 87, 111, 126, 140, 146, 160, 164, 168, 187, 197, 204, 205, 207, 414, 435, 453, 464, 471, 500]}, "dispersion_cm-1": {"(ζ, 0, 0)": {"ζ = 0": [0, 0, 0, 61, 62, 79, 90, 126, 135, 176, 180, 182, 187, 188, 190, 195, 199, 201, 418, 423, 435, 470, 488, 503], "ζ = 1/4*": [34, 37, 57, 63, 65, 80, 97, 125, 127, 163, 170, 176, 180, 193, 197, 198, 202, 205, 417, 432, 434, 469, 480, 502], "ζ = 1/2*": [47, 59, 59, 68, 83, 91, 107, 124, 128, 153, 163, 166, 173, 183, 197, 200, 207, 209, 414, 436, 452, 460, 474, 501], "ζ = 3/4*": [51, 57, 60, 66, 73, 76, 113, 122, 146, 146, 169, 173, 174, 178, 192, 194, 205, 205, 411, 424, 469, 470, 488, 499], "ζ = 1": [47, 47, 63, 63, 67, 67, 118, 118, 139, 139, 182, 182, 183, 183, 186, 186, 199, 199, 409, 409, 483, 483, 497, 497]}, "(ζ, ζ, 0)": {"ζ = 0": [0, 0, 0, 61, 62, 79, 90, 126, 135, 176, 180, 182, 187, 188, 190, 195, 199, 201, 418, 423, 435, 470, 488, 503], "ζ = 1/8*": [23, 28, 43, 61, 64, 79, 94, 127, 129, 168, 175, 180, 184, 189, 190, 199, 202, 204, 419, 426, 434, 471, 484, 500], "ζ = 1/4*": [41, 49, 55, 62, 77, 78, 102, 119, 126, 159, 168, 176, 183, 185, 192, 203, 204, 206, 421, 434, 437, 473, 481, 493], "ζ = 3/8*": [49, 49, 60, 61, 66, 75, 107, 121, 133, 162, 173, 173, 177, 182, 195, 200, 200, 206, 425, 440, 447, 469, 486, 488], "ζ = 1/2": [48, 48, 55, 55, 68, 68, 114, 114, 152, 152, 177, 177, 182, 182, 188, 188, 204, 204, 434, 434, 459, 459, 490, 490]}, "(0, 0, ζ)": {"ζ = 0": [0, 0, 0, 61, 61, 79, 99, 126, 126, 176, 180, 182, 182, 188, 188, 198, 199, 201, 418, 418, 470, 470, 483, 488], "ζ = 1/4*": [19, 19, 30, 61, 61, 77, 99, 125, 125, 177, 181, 182, 182, 188, 188, 191, 197, 204, 416, 416, 474, 474, 483, 487], "ζ = 1/2*": [35, 35, 53, 61, 61, 74, 103, 123, 123, 176, 181, 182, 182, 184, 186, 186, 196, 205, 413, 413, 482, 484, 484, 486], "ζ = 3/4*": [45, 45, 62, 62, 64, 70, 118, 120, 120, 160, 182, 182, 183, 184, 184, 187, 195, 203, 410, 410, 482, 484, 493, 493], "ζ = 1": [47, 47, 63, 63, 67, 67, 118, 118, 139, 139, 182, 182, 183, 183, 186, 186, 199, 199, 409, 409, 483, 483, 497, 497]}}, "density_of_states": {"bin_width_cm-1": 40, "percent_of_modes": [1, 22, 7, 10, 26, 9, 0, 0, 0, 0, 9, 9, 7]}, "mean_frequency_cm-1": 214, "mean_frequency_by_element_cm-1": {"Cd": 102, "Be": 439, "Se": 158}, "debye_temperature_of_the_mean_frequency_K": 411, "widest_gap_cm-1": 199, "branch_groups": [{"branches": 18, "range_cm-1": [0, 210], "kinetic_energy_percent": {"Se": 65, "Cd": 33}}, {"branches": 6, "range_cm-1": [409, 503], "kinetic_energy_percent": {"Be": 94}}], "zero_point_energy_meV_per_atom": 39.8, "vibrational_free_energy_meV_per_atom": {"50 K": 39, "100 K": 35, "200 K": 16, "298 K": -12, "600 K": -141, "1000 K": -370}, "vibrational_entropy_J_per_K_mol_atoms": {"50 K": 4.4, "100 K": 11.8, "200 K": 23.7, "298 K": 32.1, "600 K": 48.4, "1000 K": 60.9}, "isochoric_heat_capacity_J_per_K_mol_atoms": {"50 K": 7.4, "100 K": 14.0, "200 K": 19.9, "298 K": 22.2, "600 K": 24.2, "1000 K": 24.7}, "isochoric_specific_heat_at_298_K_J_per_g_K": 0.318, "mean_on_site_force_constant_N_per_m": {"Cd": 92, "Be": 106, "Se": 139}, "rms_displacement_along_one_axis_at_298_K_Å": {"Cd": 0.117, "Be": 0.104, "Se": 0.094}, "rms_displacement_along_one_axis_at_0_K_Å": {"Cd": 0.044, "Be": 0.07, "Se": 0.042}, "rms_displacement_by_axis_at_298_K_Å": {"Cd": {"c": 0.125, "perpendicular to c": 0.112}, "Be": {"c": 0.104, "perpendicular to c": 0.104}, "Se": {"c": 0.097, "perpendicular to c": 0.092}}}, "structure": {"cell": {"a": 5.731, "c": 10.8}, "sites": [["Cd", "4a", 0, 0, 0], ["Be", "4b", 0, 0, 0.5], ["Se", "8d", 0.3088, 0.25, 0.125]], "relaxed_in": "r²SCAN", "starting_structure": "a calculated one from the Alexandria database"}, "ground_state": {"method": "r²SCAN", "program": "dft", "energy_above_hull_meV_per_atom": 29, "magnetic_order": "none"}, "notes_on_the_results": {"notes": ["The zone's boundary is listed only where a wave doubles the cell. The softest mode there has 65% of its kinetic energy on Cd and 35% on Se, and moves the atoms mostly perpendicular to c. Cd moves furthest."]}, "run_times": {"this_property": ["r²SCAN single point, 9 runs (8 atoms, 128 k-points): 14 to 23 s each on 4 vCPUs (AMD EPYC), summing to 3.0 min.", "r²SCAN single point, 23 runs (16 atoms, 64 k-points): 13 to 31 s each on 16 vCPUs, summing to 8.2 min.", "r²SCAN DFPT permittivity and Born charges with their ground state (8 atoms, 5×5×5 k-mesh, further k-points of its own for the field's response): 24 s on 16 vCPUs (AMD EPYC).", "phonopy, phonon spectrum and thermal properties from given force constants (8 atoms): 3 s on 4 vCPUs (Intel Xeon).", "phonopy, phonon density of states from given force constants (8 atoms): 2 s on 4 vCPUs (Intel Xeon).", "phonopy, phonon dispersion from given force constants (8 atoms): 4 s on 4 vCPUs (Intel Xeon).", "Together these used 2.5 vCPU-hours."]}}